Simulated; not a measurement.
{"formula": "Mg2Pb", "space_group": "Fm-3m", "property": "sound speeds, the Debye temperature, and rough estimates of the thermal conductivity", "method": {"name": "Christoffel's equation for sound, starting from the crystal as relaxed in r²SCAN+rVV10", "program": "dft", "run_in": "r²SCAN+rVV10", "by_quantity": ["Debye temperature, longitudinal speed of sound, transverse speed of sound: r²SCAN+rVV10, from the elastic constants"], "in_general": "The elastic constants, from strained cells in the ground state's own method, give the speeds and the Debye temperature. Cahill's model gives the conductivity of a glass, and Slack's formula a rough one for the crystal, with no scattering calculated and the anharmonicity guessed from Poisson's ratio. In our test on 51 measured crystals, with r²SCAN's elastic constants, Slack's was typically off by a factor of 2.6, either way. The ground state's own program gives the stresses. Our own scripts fit the elastic constants to them, and apply the published formulas."}, "structure": {"cell": {"a": 6.806}, "sites": [["Mg", "8c", 0.25, 0.25, 0.25], ["Pb", "4a", 0, 0, 0]], "relaxed_in": "r²SCAN+rVV10", "starting_structure": "a measured one from the Crystallography Open Database"}, "values": {"longitudinal_sound_speed_of_a_polycrystal_in_km/s": 4.04, "shear_sound_speed_of_a_polycrystal_in_km/s": 2.49, "Debye_mean_of_the_sound_speeds_in_km/s": 2.74, "highest_sound_speed_in_any_direction_in_km/s": 4.15, "lowest_sound_speed_in_any_direction_in_km/s": 2.3, "acoustic_impedance_of_a_polycrystal_in_MRayl": 21.8, "Debye_temperature_from_the_elastic_constants_in_K": 275, "least_lattice_thermal_conductivity_at_300_K_by_Cahill's_model_in_W/(m_K)": 0.54, "lattice_thermal_conductivity_at_300_K_by_Slack's_formula_in_W/(m_K)": 17.5}, "notes_on_the_results": {"notes": ["Sound, from the elastic constants by the DFT code's r²SCAN+rVV10: in a polycrystal 4.04 km/s lengthwise and 2.49 in shear, from a bulk modulus of 43.3 GPa, a shear modulus of 33.4 GPa and a density of 5.39 g/cm³. Its acoustic impedance is 21.8 MRayl.", "The three waves' speeds in km/s are 3.89, 2.62 and 2.62 along a. Over all directions they range from 2.30 to 4.15.", "Debye temperature: 275 K, from a mean speed of 2.74 km/s, which is over the single crystal's directions and weights the slowest waves most.", "Cahill's model gives 0.54 W/(m K) at 300 K for the conductivity that its lattice would have as a glass, which is roughly the least that it could have.", "Slack's formula gives 18 W/(m K) at 300 K, for 3 atoms in the primitive cell and a Grüneisen parameter of 1.26, which is only guessed from Poisson's ratio, 0.19. No scattering of phonons was calculated."]}, "run_times": {"this_calculation": ["r²SCAN+rVV10 relaxation in a fixed cell for the elastic constants, 2 runs (3 atoms, 15×15×15 k-mesh): 28 s (2 steps) and 57 s (3 steps) on 16 vCPUs (Intel Xeon)."]}}